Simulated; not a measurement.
{"formula": "Rb2Er2ZrS6", "space_group": "C2/m", "property": "band gap", "method": {"name": "HSE06, without phonons or spin–orbit coupling", "program": "our DFT code", "known_error": "In our tests on six semiconductors with 4f electrons in the core, HSE06's gap was narrower than the measured one, mostly an edge of absorption, by 0.35 eV on average and by up to 0.6."}, "notes": ["Real 4f levels can lie within the gap, and absorb light below it.", "Coordinates of k are in the reciprocal axes of the conventional cell.", "The remaining notes are on the crystal's structure and ground state.", "Er is calculated as trivalent, with its 4f electrons held in the core, so their moment and levels are left out. Its PAW file is pslibrary's, regenerated with an added f projector that was set by agreement with VASP."], "values": {"band_gap_eV": 2.77, "gap_type": "indirect", "valence_top_at": "Γ", "conduction_bottom_at": "zone-boundary point k = (0, 1, 0)", "least_direct_gap_eV": 3.16, "least_direct_gap_at": "zone-boundary point k = (0, 1, 0)"}, "structure": {"cell": {"a": 6.727, "b": 11.595, "c": 8.085, "beta": 106.48}, "sites": [["Rb", "4g", 0, 0.1697, 0], ["Er", "4h", 0, 0.3335, 0.5], ["Zr", "2c", 0, 0, 0.5], ["S", "4i", 0.2558, 0, 0.3135], ["S", "8j", 0.2244, 0.1599, 0.6873]], "relaxed_in": "r²SCAN+rVV10", "starting_structure": "a calculated one from the Alexandria database"}, "ground_state": {"method": "r²SCAN+rVV10", "program": "our DFT code", "energy_above_hull_meV_per_atom": 0, "band_gap_eV": 2.19, "magnetic_order_without_4f_moments": "none"}, "run_times": {"this_property": ["Our DFT code, HSE06 single point with band energies (11 atoms, 36 k-points, bands at 3 k-points): 2.5 min on 16 vCPUs (Intel Xeon)."]}}